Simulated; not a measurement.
{"formula": "Li2CoOF3", "space_group": "P4_1", "property": "magnetic ground state among collinear orders", "method": {"name": "r²SCAN+U (U = 2.3 eV on Co)", "program": "dft", "known_error": "On oxides and halides with a U in our tests, it told rightly whether a magnet has a net moment or is an antiferromagnet in 158 of 184, missed measured ordered moments by 0.3 μB on average, and gave an order to 10 of 11 that really have none. Its competing phases and elements may have used any of our builds. Put on one zero, their energies agreed within 0.13 meV per atom in nine of ten, but about one magnetic run in fifty ended in another state."}, "notes": ["The moments are spins alone, and a site's is that within a sphere whose radius is about 0.4 of its atom's shortest bond.", "A label such as F1 counts that element's sites, in the structure's order.", "In our tests on five chlorides and bromides, the gap in r²SCAN with a U was up to 1.5 eV too narrow. We have tested no fluoride, whose gap may be several eV too narrow."], "caution": "Some of these results are doubtful; see the notes after them.", "values": {"magnetic_order": "antiferromagnetic", "kind_of_order_is_decided_in_this_method": false, "net_moment_μB_per_formula_unit": 0.0, "site_moments_μB": {"Co": [2.86, -2.86], "O": [0.2, -0.2], "F1": [0.06, -0.06], "F2": [0.06, -0.06]}, "list_of_orders": [{"order": "the ground state's order (spins opposed in all of the Co–Co pairs at 2.90 Å, none at 4.97 Å and half at 5.19 Å)", "energy_meV_per_magnetic_atom": -69}, {"order": "spins opposed in all of the Co–Co pairs at 2.90 Å, all at 4.97 Å and half at 5.19 Å", "energy_meV_per_magnetic_atom": -67}, {"order": "spins opposed in half of the Co–Co pairs at 2.90 Å, half at 4.97 Å and 1/4 at 5.19 Å", "energy_meV_per_magnetic_atom": -40}, {"order": "spins opposed in half of the Co–Co pairs at 2.90 Å, half at 4.97 Å and 3/4 at 5.19 Å", "energy_meV_per_magnetic_atom": -38}, {"order": "parallel spins", "energy_meV_per_magnetic_atom": 0}]}, "structure": {"cell": {"a": 5.79, "c": 8.474}, "sites": [["Li", "4a", 0.0023, 0.239, 0], ["Li", "4a", 0.2435, 0.2579, 0.3742], ["Co", "4a", 0.2573, 0.4799, 0.737], ["O", "4a", 0.2658, 0.528, 0.5146], ["F", "4a", 0.0048, 0.2475, 0.7555], ["F", "4a", 0.0277, 0.7328, 0.749], ["F", "4a", 0.2436, 0.4881, 0.9885]], "relaxed_in": "r²SCAN+U (U = 2.3 eV on Co)", "starting_structure": "a calculated one from the Materials Project"}, "ground_state": {"method": "r²SCAN+U", "program": "dft", "energy_above_hull_meV_per_atom": 93}, "notes_on_the_results": {"notes": ["By their coarse meshes of k-points, the list's energies can be several meV off.", "Another structure of this formula, one from the Materials Project in space group C2/m, lies 7 meV per atom below the crystal.", "Spins are opposed in all of the Co–Co pairs at 2.91 Å.", "This is the lowest state found from eight collinear starts. The list's distances and energies, per Co, are from rougher runs with fewer k-points, on the structure relaxed from parallel spins. With the two compared states relaxed and with the full k-points, this state lies 82 meV per Co below parallel spins. The list leaves out further states, from −36 up.", "The electrons with a U may settle in several states, and this is the lowest that a search found in this cell."]}}